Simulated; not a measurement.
{"formula": "GeIrSe", "space_group": "P2_1/c", "property": "refractive index and optical absorption", "method": {"name": "r²SCAN by independent particles, moved to HSE06's gap, without excitons, local fields, phonons or spin–orbit coupling", "program": "dft", "known_error": "In our tests on 54 crystals with direct gaps over 1.2 eV, it missed the refractive index measured below the gap by 3% on average, while Abbe numbers were about a quarter too high, and absorption near the edge was often only half the measured."}, "notes": ["If p, d or f levels of Ir form a band edge, spin–orbit coupling mixes them, which can shrink the spread between polarisations.", "The onsets share the error of HSE06's gap. In our tests on nine compounds of Pd, Pt or Ir without moments, none an oxide, fluoride or chloride, HSE06 missed the measured gap by 0.3 eV on average, either way.", "Coordinates of k are in the reciprocal axes of the conventional cell."], "values": {"refractive_index_at_long_wavelengths": 3.85, "electronic_permittivity": 14.8, "refractive_index_at_589_nm": 4.83, "refractive_index_at_589_nm_by_polarisation": {"along c": 4.39, "perpendicular to the bc plane": 4.98, "along b": 5.1}, "birefringence_at_long_wavelengths": 0.324, "birefringence_at_589_nm": 0.717, "abbe_number": null, "onset_of_direct_absorption_at_1_per_μm_eV": 1.66, "onset_above_band_gap_eV": 0.21, "onset_of_direct_absorption_at_10_per_μm_eV": 1.86, "direct_absorption_at_589_nm_per_μm": 14, "efficiency_of_an_ideal_solar_cell_0.5_μm_thick_by_direct_absorption_percent": 24.8}, "structure": {"cell": {"a": 6.155, "b": 6.15, "c": 6.263, "beta": 113.4}, "sites": [["Ge", "4e", 0.1551, 0.1416, 0.3257], ["Ir", "4e", 0.2286, 0.0035, 0.7089], ["Se", "4e", 0.3405, 0.6194, 0.6319]], "relaxed_in": "r²SCAN", "starting_structure": "a guess, made by putting other elements into another crystal's structure, and relaxing or resizing it with learned potentials"}, "ground_state": {"method": "r²SCAN", "program": "dft", "energy_above_hull_meV_per_atom": 0, "magnetic_order": "none"}, "notes_on_the_results": {"notes": ["Every transition is moved up by 0.41 eV, which makes the least direct gap 1.66 eV, as in HSE06. The band gap in HSE06 is 1.45 eV, and without phonons nothing is absorbed between the two.", "The transition across r²SCAN's least direct gap, at a point near k = (0.1, 0.45, −0.5), is allowed: its Kane energy 2|p|²/m is 1.57 eV, as a mean over polarisations.", "Some polarisation reaches 1 per μm at 1.66 eV, and at 1.91 eV all of them do, a spread of 0.25 eV. The first polarisation lies along b and the last at 38° from a, 90° apart.", "Up to 9 eV, the mean ε₂, smoothed by 0.1 eV, has a peak of 20 at 4.4 eV.", "Light of 589 nm lies above the direct gap, so the index there is the real part of a complex one, which we haven't tested and which can change fast with the wavelength. The mean index doesn't rise from 656 nm to 486, where it is 4.59 and 4.37, so it has no Abbe number.", "Sunlight (AM1.5G) offers 31.0 mA/cm² above the band gap of 1.45 eV, of which a film 500 nm thick on a mirror, with no reflection at its front, absorbs 23.7 by direct transitions. With only the radiative loss of a perfect absorber with that gap, a film's efficiency would be 24.8%.", "The remaining notes are on the crystal's structure and ground state.", "An estimate puts this formula's other structure higher. It rests on a stored DFT result in the DFT code's r²SCAN+rVV10, shifted by a fit to the scale of the DFT code's r²SCAN. Only the shift depends on a structure that a learned potential relaxed.", "At its size, the gap in r²SCAN is typically 20 to 40% too narrow, by our tests, and can be under half the real one."]}, "run_times": {"this_property": ["HSE06 single point with band energies (12 atoms, 72 k-points, bands at 7 k-points): 29 s on 16 vCPUs (AMD EPYC).", "r²SCAN single point with independent-particle optics (12 atoms, 72 k-points, 36-point k-mesh for the optics, 158 bands, k·p interpolation between the k-points): 55 s on 4 vCPUs (AMD EPYC).", "r²SCAN single point with independent-particle optics (12 atoms, 72 k-points, 1 k-point for the optics, 37 empty bands): 17 s on 4 vCPUs (AMD EPYC).", "Together these used 13 vCPU-minutes."]}}